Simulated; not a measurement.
{"formula": "CrZn12", "space_group": "I4/mmm", "property": "relaxed structure and formation energy", "method": {"name": "r²SCAN", "program": "dft", "known_error": "On magnetic metals in our tests, it missed measured formation enthalpies by 0.08 eV per atom and volumes by 2% on average. Its competing phases and elements may have used any of our builds. Put on one zero, their energies agreed within 0.13 meV per atom in nine of ten, but about one magnetic run in fifty ended in another state."}, "notes": ["A learned potential took the relaxation's first steps, and DFT finished it. No distortion of lower symmetry was looked for, except any that an order of spins or orbitals brings, so the crystal may be unstable against one.", "The hull is built from a list of measured and predicted phases of these elements, in the same method. Most of those were relaxed by a learned potential and then loosely by DFT, which in a few left the potential's cell as it was.", "In our tests the cohesive energies of 22 transition metals missed by 0.4 eV per atom on average, and a compound carries its elements' errors in proportion.", "The states at the Fermi level are averaged over about 0.1 eV.", "A label such as Zn1 counts that element's sites, in the structure's order.", "The formation energy is relative to antiferromagnetic bcc Cr and hcp Zn.", "Our list of phases has no other structure of this formula, so none was compared.", "r²SCAN puts the magnetic metals Cr, Fe and Co too low in energy beside many of their compounds, so one that has been made can seem unstable, most of all where that element is among its competing phases. In our tests, the formation energies of CoSb, Co₂P, Zr₂Co, HfCo₂, FeGe, FeSi and Cr₃Si lay about 0.1 to 0.2 eV per atom above measured ones, but those of Pt's alloys with Cr or Fe (CrPt₃, FePt, FePt₃ and Fe₃Pt) lay about as far below.", "r²SCAN can give a metal moments that are too large, or that the real one lacks, and can choose the wrong order."], "structure": {"cell": {"a": 8.636, "c": 5.065}, "sites": [["Cr", "2a", 0, 0, 0], ["Zn", "8f", 0.25, 0.25, 0.25], ["Zn", "8i", 0.349, 0, 0], ["Zn", "8j", 0.2859, 0.5, 0]], "relaxed_in": "r²SCAN", "before_relaxation": {"source": "a guess, made by putting other elements into another crystal's structure, and relaxing or resizing it with learned potentials", "space_group": "I4/mmm", "cell": {"a": 8.665, "c": 5.035}, "sites": [["Cr", "2a", 0, 0, 0], ["Zn", "8f", 0.25, 0.25, 0.25], ["Zn", "8i", 0.3497, 0, 0], ["Zn", "8j", 0.2876, 0.5, 0]]}}, "values": {"formation_energy_eV_per_atom": 0.037, "energy_above_hull_meV_per_atom": 64, "cohesive_energy_eV_per_atom": 1.59, "band_gap_eV": 0.0, "states_at_fermi_level_per_eV_per_atom": 0.21, "unenhanced_sommerfeld_coefficient_mJ_per_K2_per_mol_of_atoms": 0.5, "density_g_per_cm3": 7.35, "volume_Å3_per_atom": 14.53, "magnetic_order": "ferromagnetic", "kind_of_order_is_decided_in_this_method": true, "net_moment_μB_per_formula_unit": 3.24, "dimensions_of_bonding": 3, "is_polar": false, "nearest_neighbours_Å": {"Zn–Zn": 2.52, "Cr–Zn": 3.01}, "neighbours": {"Cr": "20 Zn (4 at 3.01, 8 at 3.14 and 8 at 3.31 Å)", "Zn1": "10 Zn (4 at 2.52, 2 at 2.53 and 4 at 2.65 Å) and 2 Cr at 3.31 Å [icosahedron]", "Zn2": "13 Zn (9 at 2.61 to 2.79 and 4 at 3.13 Å) and 1 Cr at 3.01 Å", "Zn3": "10 Zn (4 at 2.52, 2 at 2.61 and 4 at 2.79 Å) and 2 Cr at 3.14 Å [distorted icosahedron]"}, "lowest_mixture_of_other_formulas": [{"formula": "Zn", "share_of_atoms": 0.769}, {"formula": "CrZn2", "space_group": "P6_3/mmc", "share_of_atoms": 0.231, "formation_energy_eV_per_atom": -0.114, "structure_is_by_analogy": true}], "energy_above_that_mixture_meV_per_atom": 64}, "notes_on_the_results": {"notes": ["The relaxed crystal is itself among the listed phases, one built by analogy with a form of CrBe₁₂."]}, "run_times": {"relaxation_and_ground_state": ["The learned potential PET-OMat, first guess at the structure, which DFT may not use (13 atoms): 7 s on 4 vCPUs (Intel Xeon).", "r²SCAN single point, 3 runs (13 atoms, spin-polarised): from 12 s (45 k-points) to 28 s (320 k-points, light settings) on 4 vCPUs (Intel Xeon), summing to 64 s.", "r²SCAN single point, 8 runs (spin-polarised): from 9 s (26 atoms, 128 k-points, light settings) to 77 s (52 atoms, 160 k-points) on 16 vCPUs, summing to 3.4 min.", "r²SCAN relaxation, 7 runs (spin-polarised): from 14 s (13 atoms, 640 k-points, 4 steps) to 1.7 min (52 atoms, 160 k-points, 5 steps) on 16 vCPUs, summing to 3.7 min.", "r²SCAN single point with band energies (13 atoms, 640 k-points, bands at 140 k-points, spin-polarised): 18 s on 16 vCPUs (AMD EPYC).", "Together these used 2.1 vCPU-hours."]}}